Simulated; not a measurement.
{"formula": "SrCaCo(PO4)2", "space_group": "P-1", "property": "band gap", "method": {"name": "HSE06, without phonons or spin–orbit coupling", "program": "dft", "known_error": "In our tests on 44 magnetic insulators of 3d metals, HSE06 missed the measured gap, mostly an edge of absorption, by 0.7 eV on average, and was usually too wide."}, "notes": ["Whether the gap is direct is judged in the zone of the magnetic cell, which is twice as large as the crystal's primitive cell and folds its bands.", "Excitations within a partly filled d shell can absorb light far below this gap.", "The remaining notes are on the crystal's structure and ground state.", "r²SCAN+U can choose the wrong magnetic order, or give one to a crystal that really has none."], "values": {"band_gap_eV": 4.8, "gap_type": "direct", "least_direct_gap_eV": 4.8, "sizes_of_the_largest_moments_within_atomic_spheres_μB": {"Co": 2.59}}, "structure": {"cell": {"a": 5.608, "b": 6.9, "c": 9.411, "alpha": 109.17, "beta": 101.06, "gamma": 99.06}, "sites": [["Sr", "2i", 0.2396, 0.1915, 0.4391], ["Ca", "2i", 0.5069, 0.416, 0.1604], ["Co", "2i", 0.1357, 0.8478, 0.063], ["P", "2i", 0.109, 0.5814, 0.2785], ["P", "2i", 0.3355, 0.0374, 0.7993], ["O", "2i", 0.0686, 0.4124, 0.1134], ["O", "2i", 0.118, 0.4545, 0.6579], ["O", "2i", 0.1222, 0.968, 0.8699], ["O", "2i", 0.1563, 0.8, 0.2661], ["O", "2i", 0.2343, 0.9961, 0.6279], ["O", "2i", 0.3463, 0.5541, 0.3778], ["O", "2i", 0.459, 0.0882, 0.1807], ["O", "2i", 0.4685, 0.272, 0.8986]], "relaxed_in": "r²SCAN+U (U = 2.3 eV on Co)", "starting_structure": "a calculated one from the Materials Project"}, "ground_state": {"method": "r²SCAN+U", "program": "dft", "energy_above_hull_meV_per_atom": 18, "band_gap_eV": 3.62, "magnetic_order": "antiferromagnetic"}, "run_times": {"this_property": ["HSE06 single point (52 atoms, 8 k-points, spin-polarised): 10 min on 32 vCPUs (Intel Xeon)."]}}